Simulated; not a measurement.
{"formula": "Gd3OsO7", "space_group": "Amm2", "property": "infrared spectrum", "method": {"name": "r²SCAN, from the harmonic vibrations at Γ and the Born charges, with those charges from Berry phases, and with the electronic permittivity in HSE06", "program": "dft", "known_error": "In our tests of r²SCAN on 200 measured infrared and Raman lines of 41 crystals, half of the frequencies were within 1.6% and nine in ten within 7%, soft ones worst, but no intensity was compared with a measurement; none of those tests was on a magnet."}, "notes": ["In our tests HSE06's electronic permittivity was 5% below the measured one in MnO, and 7 to 25% below PBEsol+U's in four oxides.", "By symmetry, the optical modes are 12A2, seen in Raman spectra alone; and 19A1 + 15B1 + 17B2, seen in both Raman and infrared spectra.", "Only a few kinds of bond are examined in naming a mode's motion, so it may also stretch others.", "The magnetic order has less symmetry than the atoms, and the modes are averaged over its domains, so any splitting that it causes is left out.", "The lines are at their harmonic, transverse frequencies. Stability away from Γ wasn't calculated. Intensities are areas, averaged over directions and for a mole of the formula as it's written. A relative one has the largest as 100, and is null where symmetry forbids the line. Brackets give the direction of the field that is absorbed. Only the main shares of the kinetic energy are given.", "The values leave out spin–orbit coupling.", "The remaining notes are on the crystal's structure and ground state.", "With spin–orbit coupling a gap in r²SCAN is usually too narrow, so it needn't be nearer the real one than the gap without.", "The magnetic orders were compared without spin–orbit coupling, which is strong on Os, and can change which is lowest.", "r²SCAN can choose the wrong magnetic order, or give one to a crystal that really has none."], "caution": "Some of these results are doubtful; see the notes after them.", "structure": {"cell": {"a": 7.419, "b": 10.627, "c": 7.418}, "sites": [["Gd", "4c", 0.2484, 0, 0], ["Gd", "4d", 0, 0.2243, 0.3165], ["Gd", "4e", 0.5, 0.2307, 0.7282], ["Os", "4c", 0.251, 0, 0.525], ["O", "2a", 0, 0, 0.4508], ["O", "2b", 0.5, 0, 0.6043], ["O", "4d", 0, 0.1337, 0.0443], ["O", "4e", 0.5, 0.132, 0.9978], ["O", "8f", 0.2148, 0.126, 0.718], ["O", "8f", 0.2869, 0.1283, 0.3416]], "relaxed_in": "r²SCAN", "starting_structure": "a calculated one from the Materials Project"}, "values": {"infrared_active_lines": 51, "strongest_line_cm-1": 264, "its_intensity_km_per_mol": 1712, "total_intensity_km_per_mol": 12527, "highest_polar_longitudinal_frequency_cm-1": 842, "lines": [{"frequency_cm-1": 49, "symmetry": "B1 (∥ a)", "relative_intensity": 0, "raman_active": true, "kinetic_energy": "Gd 96%"}, {"frequency_cm-1": 51, "symmetry": "A1 (∥ c)", "relative_intensity": 9, "raman_active": true, "kinetic_energy": "Gd 84%"}, {"frequency_cm-1": 82, "symmetry": "A2", "relative_intensity": null, "raman_active": true, "kinetic_energy": "Gd 60%, O 39%"}, {"frequency_cm-1": 83, "symmetry": "B2 (∥ b)", "relative_intensity": 0, "raman_active": true, "kinetic_energy": "Gd 66%, Os 24%"}, {"frequency_cm-1": 85, "symmetry": "A2", "relative_intensity": null, "raman_active": true, "kinetic_energy": "Gd 87%"}, {"frequency_cm-1": 90, "symmetry": "A1 (∥ c)", "relative_intensity": 0, "raman_active": true, "kinetic_energy": "Gd 96%"}, {"frequency_cm-1": 104, "symmetry": "B1 (∥ a)", "relative_intensity": 0, "raman_active": true, "kinetic_energy": "Gd 78%, Os 18%"}, {"frequency_cm-1": 119, "symmetry": "A1 (∥ c)", "relative_intensity": 18, "raman_active": true, "kinetic_energy": "Gd 87%"}, {"frequency_cm-1": 120, "symmetry": "B2 (∥ b)", "relative_intensity": 0, "raman_active": true, "kinetic_energy": "Gd 88%"}, {"frequency_cm-1": 125, "symmetry": "A1 (∥ c)", "relative_intensity": 0, "raman_active": true, "kinetic_energy": "Gd 95%"}, {"frequency_cm-1": 128, "symmetry": "B2 (∥ b)", "relative_intensity": 2, "raman_active": true, "kinetic_energy": "O 69%, Gd 31%"}, {"frequency_cm-1": 128, "symmetry": "B1 (∥ a)", "relative_intensity": 0, "raman_active": true, "kinetic_energy": "Os 60%, Gd 23%, O 17%"}, {"frequency_cm-1": 133, "symmetry": "A2", "relative_intensity": null, "raman_active": true, "kinetic_energy": "Gd 70%, O 28%"}, {"frequency_cm-1": 133, "symmetry": "A1 (∥ c)", "relative_intensity": 11, "raman_active": true, "kinetic_energy": "Gd 55%, Os 31%"}, {"frequency_cm-1": 135, "symmetry": "B1 (∥ a)", "relative_intensity": 4, "raman_active": true, "kinetic_energy": "Os 54%, Gd 30%, O 17%"}, {"frequency_cm-1": 156, "symmetry": "A2", "relative_intensity": null, "raman_active": true, "kinetic_energy": "Os 61%, Gd 21%, O 18%"}, {"frequency_cm-1": 170, "symmetry": "A2", "relative_intensity": null, "raman_active": true, "kinetic_energy": "Gd 56%, O 36%"}, {"frequency_cm-1": 170, "symmetry": "B2 (∥ b)", "relative_intensity": 23, "raman_active": true, "kinetic_energy": "Gd 63%, Os 19%, O 19%"}, {"frequency_cm-1": 172, "symmetry": "B1 (∥ a)", "relative_intensity": 0, "raman_active": true, "kinetic_energy": "Gd 96%"}, {"frequency_cm-1": 179, "symmetry": "B2 (∥ b)", "relative_intensity": 0, "raman_active": true, "kinetic_energy": "Gd 82%"}, {"frequency_cm-1": 181, "symmetry": "A1 (∥ c)", "relative_intensity": 0, "raman_active": true, "kinetic_energy": "Gd 93%"}, {"frequency_cm-1": 201, "symmetry": "B2 (∥ b)", "relative_intensity": 0, "raman_active": true, "kinetic_energy": "Gd 57%, O 41%"}, {"frequency_cm-1": 226, "symmetry": "B2 (∥ b)", "relative_intensity": 0, "raman_active": true, "kinetic_energy": "O 89%"}, {"frequency_cm-1": 227, "symmetry": "A1 (∥ c)", "relative_intensity": 1, "raman_active": true, "kinetic_energy": "Os 87%"}, {"frequency_cm-1": 233, "symmetry": "A2", "relative_intensity": null, "raman_active": true, "kinetic_energy": "O 92%"}, {"frequency_cm-1": 240, "symmetry": "A1 (∥ c)", "relative_intensity": 0, "raman_active": true, "kinetic_energy": "O 95%"}, {"frequency_cm-1": 264, "symmetry": "B1 (∥ a)", "relative_intensity": 100, "raman_active": true, "kinetic_energy": "O 85%"}, {"frequency_cm-1": 285, "symmetry": "B2 (∥ b)", "relative_intensity": 84, "raman_active": true, "kinetic_energy": "O 77%, Gd 22%"}, {"frequency_cm-1": 290, "symmetry": "A1 (∥ c)", "relative_intensity": 13, "raman_active": true, "kinetic_energy": "O 89%"}, {"frequency_cm-1": 305, "symmetry": "B1 (∥ a)", "relative_intensity": 2, "raman_active": true, "kinetic_energy": "O 89%"}, {"frequency_cm-1": 306, "symmetry": "B2 (∥ b)", "relative_intensity": 2, "raman_active": true, "kinetic_energy": "O 94%"}, {"frequency_cm-1": 320, "symmetry": "A2", "relative_intensity": null, "raman_active": true, "kinetic_energy": "O 99%"}, {"frequency_cm-1": 328, "symmetry": "B2 (∥ b)", "relative_intensity": 0, "raman_active": true, "kinetic_energy": "O 93%"}, {"frequency_cm-1": 335, "symmetry": "B1 (∥ a)", "relative_intensity": 0, "raman_active": true, "kinetic_energy": "O 87%"}, {"frequency_cm-1": 335, "symmetry": "A2", "relative_intensity": null, "raman_active": true, "kinetic_energy": "O 91%"}, {"frequency_cm-1": 343, "symmetry": "A1 (∥ c)", "relative_intensity": 57, "raman_active": true, "kinetic_energy": "O 72%, Os 21%"}, {"frequency_cm-1": 355, "symmetry": "A2", "relative_intensity": null, "raman_active": true, "kinetic_energy": "O 98%"}, {"frequency_cm-1": 357, "symmetry": "B2 (∥ b)", "relative_intensity": 33, "raman_active": true, "kinetic_energy": "O 83%, Os 16%"}, {"frequency_cm-1": 359, "symmetry": "A1 (∥ c)", "relative_intensity": 32, "raman_active": true, "kinetic_energy": "O 96%"}, {"frequency_cm-1": 366, "symmetry": "B2 (∥ b)", "relative_intensity": 7, "raman_active": true, "kinetic_energy": "O 96%"}, {"frequency_cm-1": 368, "symmetry": "B1 (∥ a)", "relative_intensity": 31, "raman_active": true, "kinetic_energy": "O 95%"}, {"frequency_cm-1": 373, "symmetry": "A2", "relative_intensity": null, "raman_active": true, "kinetic_energy": "O 100%"}, {"frequency_cm-1": 374, "symmetry": "B1 (∥ a)", "relative_intensity": 15, "raman_active": true, "kinetic_energy": "O 98%"}, {"frequency_cm-1": 381, "symmetry": "A1 (∥ c)", "relative_intensity": 0, "raman_active": true, "kinetic_energy": "O 97%"}, {"frequency_cm-1": 409, "symmetry": "B2 (∥ b)", "relative_intensity": 0, "raman_active": true, "kinetic_energy": "O 100%"}, {"frequency_cm-1": 427, "symmetry": "A1 (∥ c)", "relative_intensity": 11, "raman_active": true, "kinetic_energy": "O 97%"}, {"frequency_cm-1": 428, "symmetry": "A1 (∥ c)", "relative_intensity": 33, "raman_active": true, "kinetic_energy": "O 97%"}, {"frequency_cm-1": 455, "symmetry": "A1 (∥ c)", "relative_intensity": 0, "raman_active": true, "kinetic_energy": "O 98%"}, {"frequency_cm-1": 459, "symmetry": "B1 (∥ a)", "relative_intensity": 0, "raman_active": true, "kinetic_energy": "O 98%"}, {"frequency_cm-1": 478, "symmetry": "A1 (∥ c)", "relative_intensity": 0, "raman_active": true, "kinetic_energy": "O 96%"}, {"frequency_cm-1": 483, "symmetry": "B2 (∥ b)", "relative_intensity": 39, "raman_active": true, "kinetic_energy": "O 95%"}, {"frequency_cm-1": 495, "symmetry": "B2 (∥ b)", "relative_intensity": 5, "raman_active": true, "kinetic_energy": "O 99%"}, {"frequency_cm-1": 515, "symmetry": "A2", "relative_intensity": null, "raman_active": true, "kinetic_energy": "O 93%", "motion": "stretches Os–O"}, {"frequency_cm-1": 519, "symmetry": "B1 (∥ a)", "relative_intensity": 29, "raman_active": true, "kinetic_energy": "O 92%", "motion": "stretches Os–O"}, {"frequency_cm-1": 534, "symmetry": "A1 (∥ c)", "relative_intensity": 3, "raman_active": true, "kinetic_energy": "O 100%"}, {"frequency_cm-1": 576, "symmetry": "B2 (∥ b)", "relative_intensity": 40, "raman_active": true, "kinetic_energy": "O 98%"}, {"frequency_cm-1": 577, "symmetry": "A1 (∥ c)", "relative_intensity": 42, "raman_active": true, "kinetic_energy": "O 94%", "motion": "stretches Os–O"}, {"frequency_cm-1": 615, "symmetry": "A2", "relative_intensity": null, "raman_active": true, "kinetic_energy": "O 100%", "motion": "stretches Os–O"}, {"frequency_cm-1": 663, "symmetry": "B1 (∥ a)", "relative_intensity": 12, "raman_active": true, "kinetic_energy": "O 100%", "motion": "stretches Os–O"}, {"frequency_cm-1": 669, "symmetry": "B2 (∥ b)", "relative_intensity": 3, "raman_active": true, "kinetic_energy": "O 100%", "motion": "stretches Os–O"}, {"frequency_cm-1": 670, "symmetry": "B1 (∥ a)", "relative_intensity": 62, "raman_active": true, "kinetic_energy": "O 97%", "motion": "stretches Os–O"}, {"frequency_cm-1": 724, "symmetry": "A1 (∥ c)", "relative_intensity": 1, "raman_active": true, "kinetic_energy": "O 100%", "motion": "stretches Os–O"}, {"frequency_cm-1": 842, "symmetry": "B1 (∥ a)", "relative_intensity": 0, "raman_active": true, "kinetic_energy": "O 100%", "motion": "stretches Os–O"}]}, "ground_state": {"method": "r²SCAN", "program": "dft", "energy_above_hull_meV_per_atom": 0, "magnetic_order": "ferrimagnetic", "kind_of_order_is_decided_in_this_method": false}, "notes_on_the_results": {"notes": ["The second strongest line, at 285 cm⁻¹, is 84% as strong as the strongest, so a small error could make them change places.", "The Born charges, as means over directions and each element's atoms, are 4.19 for Gd, 6.29 for Os and −2.70 for O. A line's dipole needn't follow from the mean Born charges, since their principal values run from −5.62 to −1.39 for O.", "The remaining notes are on the crystal's structure and ground state.", "The crystal's relaxation began in space group Cmcm with 22 atoms in the primitive cell, and didn't keep that symmetry.", "The magnetic order is undecided, since the lowest states are too close to rank with confidence.", "Without a U, the gap in r²SCAN of a compound with moments on an open d shell can be several times too narrow."]}, "run_times": {"this_property": ["r²SCAN finite-difference Γ-point phonons with their ground state (22 atoms, 90 k-points, spin-polarised): 2.2 h on 16 vCPUs (Intel Xeon).", "r²SCAN single point with Berry-phase polarisation, 133 runs (22 atoms, 180 k-points, spin-polarised): 49 s to 3.6 min each on 16 vCPUs, summing to 4.5 h.", "HSE06 single point (22 atoms, 36 k-points, spin-polarised): 2.9 min on 16 vCPUs (Intel Xeon).", "HSE06 DFPT permittivity and Born charges with their ground state (22 atoms, 36 k-points, further k-points of its own for the field's response, spin-polarised): 20 min on 32 vCPUs (AMD EPYC).", "Together these used 118 vCPU-hours."]}}